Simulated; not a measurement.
{"formula": "Y2Sn3", "space_group": "P4/m", "property": "plasma frequency and Fermi velocity", "method": {"name": "r²SCAN", "program": "The DFT code and BoltzTraP2 26.3.1", "known_error": "In our tests on 28 metals, its plasma frequencies missed the measured ones by 13% in the median and were mostly too high, most of all in the magnets Fe and FeSn, at 1.7 and 2.6 times the measured."}, "notes": ["BoltzTraP2 interpolated the bands from 2117 irreducible k-points. The sums over the Fermi surface are at 300 K, without spin–orbit coupling. The plasma frequency is Drude's, unscreened. All electrons are taken to have one mean free path λ, which isn't calculated. Correlations that make electrons heavier are left out."], "structure": {"cell": {"a": 7.65, "c": 4.535}, "sites": [["Y", "4j", 0.1933, 0.349, 0], ["Sn", "1a", 0, 0, 0], ["Sn", "1d", 0.5, 0.5, 0.5], ["Sn", "4k", 0.1044, 0.667, 0.5]], "relaxed_in": "r²SCAN", "starting_structure": "a calculated one from the Alexandria database"}, "values": {"plasma_frequency_eV": 3.19, "rms_fermi_velocity_1e5_m_per_s": 4.93, "resistivity_times_mean_free_path_1e-16_ohm_m2": 26.2, "lowest_plasma_frequency_eV": 2.53, "highest_plasma_frequency_eV": 3.48, "resistivity_times_mean_free_path_along_best_axis_1e-16_ohm_m2": 23.1, "resistivity_times_mean_free_path_along_worst_axis_1e-16_ohm_m2": 35.9}, "ground_state": {"method": "r²SCAN", "program": "dft", "energy_above_hull_meV_per_atom": 54, "magnetic_order": "none"}, "notes_on_the_results": {"notes": ["The plasma frequency is 3.48 eV in the ab plane and 2.53 along c, with a root mean square of 3.19. On their own k-mesh, these sums have 0.43 states per eV and atom at the Fermi level.", "The resistivity times λ is 23.1 × 10⁻¹⁶ Ω m² in the ab plane and 35.9 along c, with a harmonic mean of 26.2.", "The remaining notes are on the crystal's structure and ground state.", "Another structure of this formula, one built by analogy with a form of Ce₂Sn₃, in space group P-1, lies 20 meV per atom below the crystal."]}, "run_times": {"this_property": ["r²SCAN single point with band energies (10 atoms, 160 k-points, bands at 44 k-points): 17 s on 4 vCPUs (AMD EPYC).", "r²SCAN single point with band energies, 8 runs (10 atoms, 160 k-points): from 8 s (bands at 111 k-points) to 48 s (bands at 2,117 k-points) on 16 vCPUs (AMD EPYC), summing to 2.5 min.", "BoltzTraP2, band interpolation and Boltzmann transport, 5 runs (10 atoms, 5 bands): from 4 s (44 irreducible k-points) to 29 s (2,117 irreducible k-points) on 4 vCPUs (AMD EPYC), summing to 49 s.", "Together these used 45 vCPU-minutes."]}}